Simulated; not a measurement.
{"material": "amorphous Al₀.₅Si₀.₅N₁.₁₇ on Si", "family": "amorphous insulators on silicon, germanium and other cubic channels", "design": {"channel": "Si", "host": "Al", "guest": "Si", "share": 0.5, "nitrogen": 1}, "what": "one cell of amorphous Al₀.₅Si₀.₅N₁.₁₇", "formula": "Al30N70Si30", "method": "Quenched from the melt with the learned potential PET-MAD, which also gave the vibrations, and relaxed with its cell in r²SCAN (our DFT code). The gap with vibrations is from one snapshot, so its difference from the gap at rest is noisy. A gap is at Γ. It passes over one filled level for every 20 anions, and up to as many empty ones that are spread over fewer than ten atoms. The optical permittivity is from r²SCAN in VASP.", "check_against_measurements": {"summary": "This method failed its check, against internal photoemission from one group on 12 channels and photoemission from seven groups on silicon. Between channels, a change in the insulator's conduction edge over the channel's valence edge was 0.68 eV off (root mean square), where 0.5 was allowed and predicting no change gives 0.70. A change of insulator was 0.69 eV off for electrons, against 0.64, and 0.87 for holes, against 0.92. Without silica, both were about twice as far off as predicting no change. Against internal photoemission, the conduction edges of insulators other than silica lay 0.5 eV too low on silicon, on average, and 0.5 eV too high on germanium. Barriers for holes were 0.7 eV too high on average, and Al₂O₃'s and HfO₂'s on silicon 0.9 to 2.3 eV too high. Nine of the alloy channels weren't compared, SiGe among them. The channel's gap, which the barrier for electrons subtracts, is unchecked, as are the density, the permittivity and the bonds.", "properties": {}}, "caveats": ["By our own rule, a cell is partly crystallised if its cations' strongest Bragg peak is over half a perfect crystal's. Glassy ones have 0.15 to 0.4 of it, and some lie between.", "The hybrid's gaps of these glasses can miss those of real films by about 2 eV either way. Silica's is 9.9 eV against a measured 8.9 (Afanas'ev and Stesmans, 2000)."], "quench_ps": 13.8, "partly_crystallised": false, "density_g_cm3": 2.706, "optical_permittivity_zz": 3.779, "gap_ev": {"r2scan": 3.13, "hse06": 3.981, "dielectric_dependent_pbe0": 4.847, "dielectric_dependent_pbe0_with_vibrations": 4.634}, "cations": {"Al": {"anions_around": 3.967, "median_bond_angstrom": 1.901}, "Si": {"anions_around": 3.933, "median_bond_angstrom": 1.747}}, "largest_force_left_ev_angstrom": 0.031, "structure_from_learned_potential": {"lattice_angstrom": [[11.76, 0.0, 0.0], [0.0, 11.76, 0.0], [0.0, 0.0, 11.76]], "sites_fractional": [["N", 0.6584, 0.5398, 0.3795], ["Al", 0.031, 0.1398, 0.0976], ["Al", 0.5565, 0.4747, 0.2764], ["Si", 0.5648, 0.8958, 0.9962], ["N", 0.1724, 0.2023, 0.0701], ["N", 0.1916, 0.4768, 0.0154], ["N", 0.6649, 0.5597, 0.0262], ["N", 0.3388, 0.5506, 0.3846], ["Al", 0.1741, 0.1041, 0.9282], ["N", 0.965, 0.292, 0.055], ["Al", 0.7988, 0.5723, 0.2937], ["N", 0.0489, 0.0158, 0.9928], ["N", 0.7424, 0.5184, 0.7868], ["Si", 0.2392, 0.8905, 0.7133], ["N", 0.3644, 0.2311, 0.7647], ["N", 0.6994, 0.6005, 0.5821], ["Si", 0.228, 0.6198, 0.4588], ["Si", 0.8702, 0.2939, 0.939], ["Al", 0.483, 0.488, 0.7483], ["N", 0.1309, 0.3542, 0.6647], ["N", 0.9829, 0.7343, 0.5698], ["N", 0.044, 0.4653, 0.254], ["Si", 0.5384, 0.6388, 0.0626], ["N", 0.9386, 0.3726, 0.8309], ["N", 0.9411, 0.2002, 0.6701], ["Al", 0.3634, 0.965, 0.8624], ["N", 0.1142, 0.5322, 0.4968], ["N", 0.5363, 0.6376, 0.7631], ["Al", 0.9382, 0.945, 0.9089], ["Si", 0.4702, 0.8151, 0.3744], ["Al", 0.9402, 0.3932, 0.1716], ["Si", 0.6758, 0.4749, 0.9031], ["N", 0.5434, 0.4198, 0.8836], ["Si", 0.405, 0.2109, 0.9007], ["Si", 0.525, 0.3369, 0.0047], ["N", 0.5136, 0.7124, 0.4663], ["Al", 0.8531, 0.6358, 0.5423], ["Al", 0.9168, 0.2471, 0.5202], ["N", 0.8139, 0.7187, 0.2244], ["Al", 0.2432, 0.638, 0.0337], ["N", 0.2787, 0.382, 0.2282], ["N", 0.3585, 0.0879, 0.9611], ["Al", 0.3416, 0.4743, 0.9438], ["Al", 0.2476, 0.3413, 0.7626], ["Si", 0.1473, 0.3772, 0.5263], ["N", 0.9356, 0.6084, 0.8815], ["N", 0.491, 0.1866, 0.583], ["Si", 0.7208, 0.1715, 0.4166], ["N", 0.6413, 0.9738, 0.8953], ["Al", 0.4335, 0.7264, 0.8516], ["N", 0.8363, 0.158, 0.8982], ["N", 0.8659, 0.1549, 0.4068], ["N", 0.872, 0.9783, 0.7552], ["Si", 0.0054, 0.4757, 0.3939], ["N", 0.1648, 0.7417, 0.3964], ["Al", 0.0554, 0.9329, 0.2402], ["Si", 0.639, 0.1709, 0.6023], ["Al", 0.9856, 0.8703, 0.6821], ["Si", 0.044, 0.6012, 0.621], ["Al", 0.1166, 0.3309, 0.99], ["N", 0.3234, 0.4914, 0.7831], ["Si", 0.3991, 0.1245, 0.6719], ["N", 0.3754, 0.3257, 0.9915], ["N", 0.129, 0.8916, 0.6075], ["N", 0.4448, 0.8588, 0.9277], ["N", 0.5551, 0.9218, 0.3618], ["N", 0.0215, 0.3436, 0.4599], ["N", 0.8932, 0.5593, 0.4129], ["N", 0.3588, 0.9927, 0.6947], ["Al", 0.3779, 0.6321, 0.2543], ["Si", 0.072, 0.8176, 0.4833], ["N", 0.9754, 0.8865, 0.3755], ["N", 0.4195, 0.1757, 0.1785], ["Si", 0.8893, 0.5037, 0.7856], ["N", 0.2342, 0.6378, 0.1891], ["Al", 0.2991, 0.2621, 0.1341], ["N", 0.6065, 0.7688, 0.054], ["N", 0.8029, 0.4483, 0.201], ["N", 0.5088, 0.5935, 0.1952], ["N", 0.7527, 0.3708, 0.9751], ["N", 0.5823, 0.3675, 0.1401], ["N", 0.8352, 0.8306, 0.97], ["N", 0.9847, 0.0642, 0.2231], ["N", 0.1664, 0.8673, 0.167], ["N", 0.5524, 0.9926, 0.1072], ["Si", 0.0658, 0.6829, 0.8582], ["N", 0.7586, 0.7503, 0.7637], ["Si", 0.4654, 0.098, 0.0704], ["N", 0.3631, 0.7851, 0.2917], ["Al", 0.442, 0.3241, 0.52], ["Al", 0.1773, 0.4874, 0.1795], ["Si", 0.7093, 0.4339, 0.0991], ["N", 0.9934, 0.8077, 0.8213], ["Al", 0.6711, 0.1264, 0.8869], ["N", 0.7046, 0.2873, 0.5168], ["N", 0.6456, 0.1594, 0.2957], ["N", 0.1335, 0.2484, 0.8514], ["N", 0.5068, 0.4535, 0.5888], ["N", 0.7758, 0.9545, 0.3059], ["Si", 0.2226, 0.7699, 0.2564], ["Al", 0.6196, 0.01, 0.2487], ["Al", 0.1484, 0.8813, 0.9965], ["N", 0.2996, 0.6252, 0.581], ["Si", 0.2677, 0.6269, 0.7191], ["N", 0.4042, 0.6205, 0.983], ["Al", 0.6581, 0.4467, 0.5209], ["Al", 0.7389, 0.8981, 0.8105], ["Al", 0.6827, 0.9286, 0.4487], ["N", 0.1464, 0.7289, 0.9644], ["N", 0.7533, 0.7759, 0.4493], ["N", 0.307, 0.7614, 0.7595], ["Si", 0.3329, 0.4015, 0.3552], ["Al", 0.7568, 0.7494, 0.0815], ["Si", 0.6748, 0.6369, 0.7248], ["N", 0.1243, 0.618, 0.7395], ["Al", 0.4346, 0.5847, 0.5215], ["N", 0.2831, 0.344, 0.482], ["Si", 0.6501, 0.6672, 0.4599], ["Si", 0.8951, 0.0404, 0.3296], ["Si", 0.8318, 0.8171, 0.3279], ["N", 0.5459, 0.1953, 0.9624], ["Al", 0.5305, 0.25, 0.2543], ["Si", 0.8671, 0.736, 0.8628], ["N", 0.6874, 0.0651, 0.5172], ["N", 0.206, 0.9519, 0.8505], ["Si", 0.8409, 0.1268, 0.7512], ["Si", 0.031, 0.2891, 0.748], ["N", 0.4778, 0.3594, 0.3611], ["N", 0.923, 0.5344, 0.6497], ["N", 0.6957, 0.1583, 0.7327]]}, "structure_after_r2scan": {"lattice_angstrom": [[12.04, -0.083, -0.03], [-0.083, 11.435, 0.067], [-0.03, 0.067, 11.735]], "sites_fractional": [["N", 0.6605, 0.5372, 0.3759], ["Al", 0.033, 0.1415, 0.0982], ["Al", 0.5553, 0.4762, 0.2755], ["Si", 0.5654, 0.8978, 0.9922], ["N", 0.1739, 0.2009, 0.0703], ["N", 0.194, 0.4776, 0.0162], ["N", 0.6696, 0.5611, 0.0314], ["N", 0.3356, 0.5531, 0.3864], ["Al", 0.1726, 0.1045, 0.9306], ["N", 0.969, 0.2931, 0.0534], ["Al", 0.8005, 0.5664, 0.295], ["N", 0.044, 0.0165, 0.9936], ["N", 0.7436, 0.5151, 0.7873], ["Si", 0.2347, 0.8925, 0.7176], ["N", 0.3636, 0.233, 0.7669], ["N", 0.7005, 0.5969, 0.5805], ["Si", 0.2281, 0.6237, 0.4607], ["Si", 0.8722, 0.2909, 0.9406], ["Al", 0.4833, 0.4889, 0.7498], ["N", 0.1322, 0.3528, 0.6633], ["N", 0.9817, 0.7343, 0.569], ["N", 0.0452, 0.4704, 0.2507], ["Si", 0.5364, 0.639, 0.0626], ["N", 0.938, 0.3679, 0.8299], ["N", 0.9431, 0.199, 0.6691], ["Al", 0.3565, 0.9631, 0.868], ["N", 0.1147, 0.5336, 0.4969], ["N", 0.5406, 0.642, 0.7608], ["Al", 0.9314, 0.9525, 0.9091], ["Si", 0.4736, 0.8164, 0.3711], ["Al", 0.9426, 0.3942, 0.1702], ["Si", 0.6794, 0.4744, 0.9058], ["N", 0.5481, 0.4229, 0.8853], ["Si", 0.4052, 0.2117, 0.9026], ["Si", 0.5241, 0.3398, 0.0068], ["N", 0.517, 0.7098, 0.4629], ["Al", 0.8533, 0.6311, 0.5411], ["Al", 0.9362, 0.2374, 0.5167], ["N", 0.8127, 0.7154, 0.2208], ["Al", 0.2466, 0.6427, 0.0332], ["N", 0.276, 0.3803, 0.2305], ["N", 0.3573, 0.0875, 0.9659], ["Al", 0.3377, 0.4757, 0.9446], ["Al", 0.2466, 0.3401, 0.7618], ["Si", 0.1521, 0.3757, 0.5251], ["N", 0.9359, 0.6048, 0.8807], ["N", 0.491, 0.1819, 0.5874], ["Si", 0.7195, 0.1749, 0.4186], ["N", 0.6415, 0.9732, 0.8905], ["Al", 0.4359, 0.7274, 0.848], ["N", 0.8358, 0.1519, 0.8989], ["N", 0.8623, 0.1581, 0.4081], ["N", 0.8703, 0.9777, 0.752], ["Si", 0.0093, 0.4762, 0.3915], ["N", 0.1644, 0.7481, 0.398], ["Al", 0.0526, 0.935, 0.241], ["Si", 0.6368, 0.1706, 0.6025], ["Al", 0.9834, 0.8729, 0.6828], ["Si", 0.0424, 0.5991, 0.621], ["Al", 0.1179, 0.3324, 0.9902], ["N", 0.3239, 0.4913, 0.7836], ["Si", 0.3965, 0.124, 0.6745], ["N", 0.3785, 0.3282, 0.9941], ["N", 0.1257, 0.8949, 0.6107], ["N", 0.4465, 0.8607, 0.9262], ["N", 0.5618, 0.9217, 0.3562], ["N", 0.0334, 0.338, 0.4527], ["N", 0.8959, 0.5545, 0.4123], ["N", 0.351, 0.9913, 0.6975], ["Al", 0.3754, 0.6356, 0.255], ["Si", 0.0701, 0.8212, 0.4843], ["N", 0.9716, 0.8882, 0.3749], ["N", 0.4192, 0.1735, 0.1806], ["Si", 0.8874, 0.5002, 0.7844], ["N", 0.2369, 0.6427, 0.1888], ["Al", 0.2998, 0.2598, 0.1349], ["N", 0.6069, 0.769, 0.0503], ["N", 0.8068, 0.4396, 0.2029], ["N", 0.5023, 0.5961, 0.1957], ["N", 0.7558, 0.3673, 0.9777], ["N", 0.5832, 0.3679, 0.1422], ["N", 0.8298, 0.8293, 0.9645], ["N", 0.9866, 0.0716, 0.2272], ["N", 0.1634, 0.8734, 0.1682], ["N", 0.5561, 0.9938, 0.1052], ["Si", 0.0645, 0.6813, 0.8587], ["N", 0.7637, 0.7484, 0.7593], ["Si", 0.4652, 0.0966, 0.0719], ["N", 0.361, 0.7925, 0.2966], ["Al", 0.4427, 0.3219, 0.521], ["Al", 0.1782, 0.4883, 0.18], ["Si", 0.7125, 0.4282, 0.1026], ["N", 0.9937, 0.8095, 0.8231], ["Al", 0.6702, 0.1289, 0.8849], ["N", 0.6898, 0.2883, 0.5142], ["N", 0.6478, 0.1629, 0.2953], ["N", 0.1336, 0.2498, 0.8517], ["N", 0.504, 0.455, 0.5897], ["N", 0.7771, 0.9567, 0.3005], ["Si", 0.2234, 0.7764, 0.2584], ["Al", 0.627, 0.0116, 0.2437], ["Al", 0.1391, 0.8814, 0.9979], ["N", 0.2996, 0.6273, 0.5828], ["Si", 0.2643, 0.626, 0.7206], ["N", 0.4051, 0.6211, 0.982], ["Al", 0.6519, 0.4456, 0.5209], ["Al", 0.7406, 0.8948, 0.8146], ["Al", 0.685, 0.9272, 0.4456], ["N", 0.1435, 0.7264, 0.9661], ["N", 0.7545, 0.7746, 0.4457], ["N", 0.3042, 0.7618, 0.7635], ["Si", 0.3324, 0.4006, 0.3563], ["Al", 0.7526, 0.7387, 0.076], ["Si", 0.6768, 0.6354, 0.7229], ["N", 0.1231, 0.6165, 0.7392], ["Al", 0.431, 0.586, 0.5225], ["N", 0.2854, 0.3408, 0.485], ["Si", 0.6513, 0.6654, 0.4571], ["Si", 0.8939, 0.0435, 0.3282], ["Si", 0.8307, 0.8159, 0.3238], ["N", 0.5438, 0.1958, 0.9615], ["Al", 0.5287, 0.2473, 0.2575], ["Si", 0.8696, 0.7348, 0.8598], ["N", 0.6873, 0.0628, 0.5194], ["N", 0.2031, 0.9538, 0.8556], ["Si", 0.8388, 0.1278, 0.7489], ["Si", 0.0322, 0.289, 0.748], ["N", 0.4736, 0.3595, 0.3611], ["N", 0.9232, 0.5292, 0.6485], ["N", 0.6983, 0.1651, 0.7321]]}, "run_times": ["r²SCAN and HSE06 on the channel's crystal in our DFT code (8 atoms): 26 s on 16 vCPUs (Intel Xeon).", "melt, quench and vibrations of the glass with PET-MAD, 6 runs (130 atoms): 1,259 to 3,785 s each on 4 vCPUs (AMD EPYC, Intel Xeon).", "r²SCAN relaxation of the glass in our DFT code, 5 runs (130 atoms): 117 to 394 s each on 16 vCPUs (AMD EPYC, Intel Xeon).", "levels of the glass in our DFT code, once with HSE06 and twice with dielectric-dependent PBE0, 5 runs (130 atoms): 137 to 277 s each on 16 vCPUs (AMD EPYC, Intel Xeon).", "r²SCAN relaxation of the glass in our DFT code, with no result: 255 s on 16 vCPUs (Intel Xeon).", "melt and quench of the insulator on the channel with PET-MAD, 10 runs (259 atoms): 1,031 to 1,644 s each on 16 vCPUs (AMD EPYC, Intel Xeon).", "r²SCAN relaxation of the stack in our DFT code, 10 runs (259 atoms): 80 to 393 s each on 16 vCPUs (AMD EPYC)."]}